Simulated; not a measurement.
{"formula": "CaCu2O4", "space_group": "Pmna", "property": "Seebeck coefficient against doping and temperature", "of": {"carriers": "holes"}, "method": {"name": "Boltzmann equation at a constant relaxation time, on r²SCAN's bands with spin–orbit coupling", "program": "The DFT code and BoltzTraP2 26.3.1", "known_error": "In our only tests with gaps over 1 eV in r²SCAN, on three oxides and TiCoSb, whose gaps reach 2.2 eV, it fell short of all 14 measured coefficients, typically by a third. Our checks add no k-points between the lines that a note describes, so a value can occasionally be off by several times what they show, above all where many bands cross near an edge, as in a supercell."}, "notes": ["Each mass is that of one parabolic band with as many holes and the same conductivity or Seebeck coefficient. Those are of the holes alone, and count the undoped crystal's own among them.", "While one sign of carrier conducts, the coefficient depends on how the relaxation time changes with energy, and not on its length. The second set of values has scattering in proportion to the density of states, which in doped crystals missed measurements by more, nearly always falling short, and sometimes had the wrong sign.", "Doping only moves the Fermi level in the static crystal's bands, which is crude at 10²¹ per cm³. Phonon drag and polarons are left out, and whether the crystal can be so doped or so heated isn't calculated.", "The remaining notes are on the crystal's structure and ground state.", "In our tests on oxides and fluorides of Cu or Ag that is beyond divalent, the gap in r²SCAN was typically 45 to 65% narrower than HSE06's, which may itself be too wide."], "caution": "Some of these results are doubtful; see the notes after them.", "structure": {"cell": {"a": 5.255, "b": 3.939, "c": 8.232}, "sites": [["Ca", "2a", 0, 0, 0], ["Cu", "4h", 0, 0.3242, 0.3596], ["O", "4f", 0.2681, 0.5, 0], ["O", "4g", 0.25, 0.0998, 0.25]], "relaxed_in": "r²SCAN", "starting_structure": "a calculated one from the Alexandria database"}, "values": {"net_doping_per_cm3": [1e+18, 1e+19, 1e+20, 1e+21], "seebeck_coefficient_microvolt_per_K": {"300 K": [713, 515, 319, 140], "600 K": [806, 609, 412, 220], "900 K": [-107, 593, 459, 264]}, "seebeck_coefficient_with_scattering_by_density_of_states_microvolt_per_K": {"300 K": [667, 469, 272, 86], "600 K": [743, 546, 349, 156], "900 K": [-266, 511, 401, 207]}, "seebeck_coefficient_by_axis_microvolt_per_K": {"a": {"300 K": [707, 509, 312, 132], "600 K": [794, 597, 399, 207], "900 K": [-258, 554, 445, 251]}, "b": {"300 K": [718, 520, 323, 141], "600 K": [801, 603, 405, 212], "900 K": [729, 641, 446, 250]}, "c": {"300 K": [783, 586, 395, 274], "600 K": [939, 745, 547, 348], "900 K": [-332, 626, 555, 356]}}, "conductivity_over_relaxation_time_1e18_per_ohm_m_s": {"300 K": [0.0077, 0.077, 0.76, 7.0], "600 K": [0.0058, 0.058, 0.57, 5.3], "900 K": [0.018, 0.045, 0.43, 4.1]}, "conductivity_over_relaxation_time_by_axis_1e18_per_ohm_m_s": {"a": {"300 K": [0.014, 0.14, 1.4, 12], "600 K": [0.0096, 0.096, 0.95, 8.7], "900 K": [0.035, 0.073, 0.67, 6.3]}, "b": {"300 K": [0.0087, 0.087, 0.87, 8.2], "600 K": [0.0065, 0.065, 0.65, 6.0], "900 K": [0.0088, 0.047, 0.46, 4.4]}, "c": {"300 K": [0.00056, 0.0056, 0.056, 0.62], "600 K": [0.0012, 0.012, 0.12, 1.3], "900 K": [0.0095, 0.016, 0.15, 1.6]}}, "undoped_seebeck_coefficient_microvolt_per_K": {"600 K": -455, "900 K": -367}, "undoped_seebeck_coefficient_with_scattering_by_density_of_states_microvolt_per_K": {"600 K": -556, "900 K": -474}, "undoped_seebeck_coefficient_by_axis_microvolt_per_K": {"a": {"600 K": -594, "900 K": -479}, "b": {"600 K": 984, "900 K": 694}, "c": {"600 K": -880, "900 K": -529}}, "undoped_conductivity_over_relaxation_time_1e18_per_ohm_m_s": {"600 K": 0.00029, "900 K": 0.02}, "undoped_conductivity_over_relaxation_time_by_axis_1e18_per_ohm_m_s": {"a": {"600 K": 0.0006, "900 K": 0.041}, "b": {"600 K": 0.00011, "900 K": 0.0062}, "c": {"600 K": 0.00016, "900 K": 0.012}}, "undoped_carriers_of_each_sign_per_cm3": {"600 K": 1.5e+16, "900 K": 1.2e+18}, "fermi_level_below_the_valence_band_top_eV": {"300 K": [-0.15, -0.09, -0.03, 0.05], "600 K": [-0.37, -0.25, -0.13, 0.0], "900 K": [-0.57, -0.43, -0.25, -0.07]}, "conductivity_mass_in_electron_masses": {"300 K": [3.7, 3.7, 3.7, 4.0], "600 K": [4.9, 4.9, 4.9, 5.3], "900 K": [6.5, 6.5, 6.6, 6.9]}, "seebeck_mass_in_electron_masses": {"300 K": [5.5, 5.5, 5.5, 5.5], "600 K": [5.7, 5.7, 5.7, 5.7], "900 K": [5.5, 5.5, 5.5, 5.5]}, "highest_power_factor_over_relaxation_time_1e10_W_per_m_K2_s": {"300 K": 14, "600 K": 26, "900 K": 28}, "doping_at_that_power_factor_per_cm3": {"300 K": 9e+20, "600 K": 1e+21, "900 K": 1e+21}, "seebeck_coefficient_at_that_power_factor_microvolt_per_K": {"300 K": 145, "600 K": 220, "900 K": 264}, "gap_of_these_bands_eV": 1.15}, "ground_state": {"method": "r²SCAN", "program": "dft", "energy_above_hull_meV_per_atom": 47, "magnetic_order": "none"}, "notes_on_the_results": {"notes": ["The undoped crystal's own electrons and holes change the coefficient by 10 μV/K or more up to 10¹⁹ per cm³ at 900 K, and the second set's often at heavier doping and lower temperature too. Those values, of which some even have their sign reversed, hang on the gap, and on giving electrons and holes the same relaxation time. r²SCAN usually makes a gap too narrow.", "The bands have a gap of 1.15 eV, against a gap of 1.16 eV without spin–orbit coupling.", "Within 0.3 eV of their top, the valence bands have maxima at the zone-boundary point k = (0.5, 0, 0.5) (one valley), at the zone-boundary point k = (0.5, 0, 0) (one valley, 0.01 eV lower), at the zone-boundary point k = (0, 0.5, 0) (one valley, 0.11 eV lower), at a point near k = (0.26, 0.5, 0.5) (2 valleys, 0.15 eV lower) and further off at other points. Here k is in the reciprocal axes of the conventional cell. Valleys with a barrier of under 15 meV between them count as one. Where two bands cross, the interpolation can make the crossing look like a valley.", "The sums count the calculated bands' states within 1.2 eV of the band edges, with BoltzTraP2's limit on the Fermi function's argument (fd._FD_XMAX) set to 60. For the second set, our script finds the mean squared velocity at each energy in bins of 0.005 meV, on up to eight randomly shifted k-meshes.", "BoltzTraP2 interpolated the bands from 1,101 k-points that symmetry leaves distinct, and misses further points near the edges by about 1 meV. The crystal's lattice planes lie up to 8.2 Å apart, so each k-point near a band edge was put on a line of 12 across the zone, at right angles to those planes. As a check, the sums were repeated with lines of half as many, and with a Fourier series that is smoother from one line to the next, each time with other random shifts. That changes the given tables of Seebeck coefficients and conductivities by 3% or less, with a coefficient's size taken as at least 86 μV/K and at most 500.", "The undoped values hang on the gap, and the coefficient above all on the assumption that electrons and holes have the same relaxation time. At 600 K they hold only for a perfect crystal, since a real one's defects can outnumber so few carriers. At 300 K so few carriers cross the gap that they aren't given.", "The values without an axis are for grains of all orientations side by side. It can conduct under 5% as well along c as it does at best, so the coefficient there is of little use, and a few carriers of the other sign can set it.", "The highest power factor is sought among the dopings of 10¹⁷ to 10²¹ per cm³ that give the coefficient the carriers' own sign, and leave the Fermi level within 0.5 eV of the gap. At 600 and 900 K it is still rising at one of those limits.", "The remaining notes are on the crystal's structure and ground state.", "The crystal lies 47 meV per atom above another structure of this formula, one from the Materials Project in space group I4_1/a."]}, "run_times": {"this_property": ["r²SCAN+SOC single point with band energies, 4 runs (14 atoms, 48 k-points): from 23 s (bands at 67 k-points) to 62 s (bands at 169 k-points) on 16 vCPUs (Intel Xeon), summing to 2.8 min.", "r²SCAN+SOC single point with band energies, 3 runs (14 atoms, 48 k-points, bands at 226 k-points): 1.8 to 2.1 min each on 16 vCPUs (Intel Xeon), summing to 5.8 min.", "BoltzTraP2, band interpolation and Boltzmann transport, 3 runs (14 atoms, 15 bands): from 35 s to 61 s (both of those: 1,101 irreducible k-points) on 4 vCPUs (Intel Xeon), summing to 2.4 min.", "BoltzTraP2, band interpolation and search for valleys (14 atoms, 15 bands, 429 irreducible k-points): 16 s on 4 vCPUs (AMD EPYC).", "Together these used 2.5 vCPU-hours."]}}